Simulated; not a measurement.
{"formula": "NdCu3Fe4O12", "space_group": "Im-3", "property": "band gap and magnetic moments under pressure", "method": {"name": "r²SCAN+U (U = 2.5 eV on Fe), from cells of slightly less and more volume with the shape and atoms relaxed, at 0 K", "program": "our DFT code", "known_error": "In our tests of r²SCAN on nine mostly stiff crystals without moments, the gap's dE/d ln V was on average 1.0 eV from the measured one and its dE/dP 7 meV per GPa, though a soft crystal's error per GPa can be many times that, and those tests say nothing of a magnet's slopes; none of those tests used our PAW files with 4f in the core."}, "notes": ["The remaining notes are on the crystal's structure and ground state.", "The measured crystal that matches it was made under high pressure, and may be only metastable at normal pressure.", "Nd is calculated as trivalent, with its 4f electrons held in the core, so their moment and levels are left out. Its PAW file is pslibrary's, regenerated with an added f projector that was set by agreement with VASP.", "In our tests on oxides, the gap in r²SCAN with a U missed measured ones by 0.5 eV on average, and was about as often too wide as too narrow.", "r²SCAN+U can choose the wrong magnetic order, or give one to a crystal that really has none."], "caution": "Some of these results are doubtful; see the notes after them.", "values": {"gap_slope_with_pressure_meV_per_GPa": null, "gap_slope_with_log_volume_eV": null, "least_direct_gap_slope_with_log_volume_eV": null, "log_moment_slope_with_log_volume": 0.13, "hydrostatic_bulk_modulus_GPa": 209}, "structure": {"cell": {"a": 7.401}, "sites": [["Nd", "2a", 0, 0, 0], ["Cu", "6b", 0, 0.5, 0.5], ["Fe", "8c", 0.25, 0.25, 0.25], ["O", "24g", 0, 0.1664, 0.3112]], "relaxed_in": "r²SCAN+U (U = 2.5 eV on Fe)", "starting_structure": "a measured one from the Crystallography Open Database"}, "ground_state": {"method": "r²SCAN+U", "program": "our DFT code", "energy_above_hull_meV_per_atom": 0, "band_gap_eV": 1.02, "magnetic_order_without_4f_moments": "antiferromagnetic"}, "notes_on_the_results": {"notes": ["With 2% less and more volume (steps of 0.02 in ln V), and the shape and atoms relaxed, in the same magnetic order, the pressure changes by +4.36 and −4.00 GPa, which is a bulk modulus of 209 GPa.", "The r²SCAN+U gap changes by −24 meV when squeezed and by +14 meV when stretched. Those make no single slope. The squeezed side alone gives a dE/d ln V of 1.21 eV and the stretched side 0.72, and neither counts as a result.", "The least direct gap changes by −29 meV when squeezed and by +19 meV when stretched. Those make no single slope. The squeezed side alone gives a dE/d ln V of 1.46 eV and the stretched side 0.95, and neither counts as a result.", "The integral of the spin density's size, which is 0.88 μB per atom, changes by −0.27% when squeezed and by +0.25% when stretched, so d ln m/d ln V is 0.13."]}, "run_times": {"this_property": ["Our DFT code, r²SCAN+U relaxation in a fixed cell, 3 runs (40 atoms, 5×5×5 k-mesh, spin-polarised, 3 steps): 32 to 57 s each on 16 vCPUs (AMD EPYC), summing to 2.1 min.", "Our DFT code, r²SCAN+U single point with band energies, 3 runs (40 atoms, 5×5×5 k-mesh, bands at 21 k-points, spin-polarised): 25 to 27 s each on 16 vCPUs (AMD EPYC), summing to 77 s.", "Together these used 55 vCPU-minutes."]}}